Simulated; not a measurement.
{"formula": "Y3Ga9Al2", "space_group": "Immm", "property": "surface energy and work function", "of": {"face": "(0 1 1)", "termination": "half a plane of Ga, with Ga at 0.68 Å and Y at 1.40 Å beneath it as cut"}, "method": {"name": "r²SCAN on a slab", "program": "dft", "known_error": "In our r²SCAN tests, work functions were 0.2 eV too low on average and up to 0.7 (37 faces of 16 crystals), and five elements' mean surface energies within 21% of measurement; compounds' are untested."}, "notes": ["The surface stress is rough: in our test on one face of a metal, it went from 0.8 to 1.9 N/m with the mesh and the thickness.", "The cut leaves half of one plane on each side, and a face that ends in a whole plane can have very different values.", "The cut breaks 17.8 Y–Ga (3.08 to 3.11 Å), 11.9 Ga–Ga (2.68 to 2.84 Å), 5.9 Ga–Al (3.00 Å) and 5.9 Y–Al (3.17 Å) bonds per nm², for the two new faces together.", "The slab is bare and stoichiometric. A learned potential (PET-OMat) chose its cut and starting positions, from which r²SCAN relaxed it, with its middle held. A reconstruction may have been missed, and no other thickness was tried."], "caution": "Some of these results are doubtful; see the notes after them.", "values": {"surface_energy_J_per_m2": 0.76, "work_function_eV": 4.25, "tensile_surface_stress_averaged_over_directions_N_per_m": 1.6, "outer_atoms_move_out_from_slab_middle_A": {"Ga": -0.5}}, "structure": {"cell": {"a": 4.158, "b": 9.796, "c": 12.888}, "sites": [["Y", "2a", 0, 0, 0], ["Y", "4i", 0, 0, 0.3206], ["Ga", "2d", 0.5, 0, 0.5], ["Ga", "8l", 0, 0.2743, 0.1387], ["Ga", "8l", 0, 0.3726, 0.3325], ["Al", "4h", 0, 0.2209, 0.5]], "relaxed_in": "r²SCAN", "starting_structure": "a calculated one from the Alexandria database", "slab": {"atoms": 56, "thickness_A": 15.6, "surface_cell": {"a": 8.32, "b": 8.36, "gamma": 75.6}}}, "ground_state": {"method": "r²SCAN", "program": "dft", "energy_above_hull_meV_per_atom": 31, "magnetic_order": "none"}, "notes_on_the_results": {"notes": ["Relaxing forms new Ga–Ga bonds of 2.59 Å in place of severed ones.", "It moves Ga atoms by up to 1.9 Å, so the values are of a face that has rearranged, and may no longer end as it was cut.", "Another cut of this face gives 0.81 J/m², as the mean of its two sides."]}, "run_times": {"this_property": ["The learned potential PET-OMat, first guess at the structure, which DFT may not use (14 atoms): 13 s on 4 vCPUs (AMD EPYC).", "The learned potential PET-OMat, screening and relaxations of candidate slabs, 4 runs (at most 112 atoms): from 61 s (1 face) to 6.0 min (14 faces) on 16 vCPUs (AMD EPYC), summing to 9.4 min.", "r²SCAN relaxation in a fixed cell, 4 runs (cell with vacuum): from 36 s (28 atoms, 36 k-points, 5 steps) to 2.1 min (28 atoms, 45 k-points, 7 steps) on 16 vCPUs (Intel Xeon), summing to 6.6 min.", "r²SCAN single point, 8 runs: from 50 s (28 atoms, 78 k-points, cell with vacuum) to 2.5 min (56 atoms, 49 k-points, cell with vacuum) on 16 vCPUs (Intel Xeon), summing to 13 min.", "Together these used 7.8 vCPU-hours.", "These runs were for 4 cuts of its faces together."]}}